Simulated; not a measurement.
{"title": "ZnF₂ leaving (*F)(*S)(*SH)ZnF, on bare zinc-blende ZnS(110) (after 2 HF)", "sort": "desorption of a product", "process": "chemical etching, by neutral molecules or atoms in a vacuum, with no ions, light or solvent", "equation": "(*F)(*S)(*SH)ZnF → the surface without it + ZnF₂(g)", "notation": "A star marks an atom that is bound to the rest of the solid, a dot a dangling bond, and (g) one molecule or atom in the gas.", "surface": "bare zinc-blende ZnS(110). The surface had already been through *Zn + *S + HF(g) → *Zn–F + *S–H. Then came *ZnF + *S + HF(g) → *ZnF–F + *S–H. Each earlier step gave the lowest such product that a search found, whatever its barrier.", "series": [{"series": "A surface atom desorbs with its end groups (the earlier steps: 2 × HF on one cation; what leaves with it: F₂)", "what_changes": "the surface and its site", "here": "bare zinc-blende ZnS(110); Zn"}, {"series": "A surface atom desorbs with its end groups (the surface: bare zinc-blende ZnS(110); the earlier steps: 2 × HX on one Zn; what leaves with it: X₂; the atom: Zn)", "what_changes": "the halogen X", "here": "F"}], "method": {"slab": "The slab was cut from the bulk crystal, with 5 atomic layers and a bare, relaxed back. The lowest 2 are held. For this record DFT relaxed all but the 24 held atoms of the slab's 64 (Zn₃₀H₂S₃₀F₂), in a periodic cell of 11.39 by 10.74 Å at 90° (1.22 nm²) that is 22.5 Å high.", "dft": "Plane-wave PAW DFT, with a cutoff of 570 eV (around which the plane waves fade out), a 2×2 mesh of k-points shifted from Γ by 0.5 and 0.5 of a step, Gaussian smearing of 0.01 eV and a dipole correction. Each gas is one molecule in a box, at the same cutoff. Structures were converged on r²SCAN+rVV10's own forces, to 0.03 eV/Å unless a doubt says otherwise, by our optimiser, in which a learned potential only chooses the next point. Each energy is then a single point with a search for lower electronic states, magnetic ones included. The values in HSE06-D3(BJ), rev-vdW-DF2, RPBE and ωB97M-V are such single points on r²SCAN+rVV10's structures, and not those methods' own minima or saddles. RPBE has no dispersion term, so can put a state that dispersion binds, as it does a large adsorbed molecule, far too high.", "search": "Paths were searched with the potential PET-MAD (PET-MAD-S 1.6, learned from r²SCAN without spin), with D3(BJ) added. From 1 choice of reacting atoms it relaxed 95 poses with the bonds half made, tried to climb from 2 of them to saddles, and drove the bonds from 10 other starts, and found 11 paths, repeats included. 3 of the lowest paths were then tried in DFT. The record gives the lowest, preferring those without side reactions. A lower path, or another reaction altogether, may exist. Beside those counts, a second search from 21 new starts, with another learned potential, offered DFT one further path. The lowest product was also sought by a second search, from new starts.", "zero_point_terms": "They are harmonic, from the vibrations of 13 atoms at and around the reacting bonds, with all the others held.", "warnings": "The optimiser's points go through the program's interface for dynamics, which can warn of a trajectory's energy whenever the search jumps to an unrelated structure. A real change of electronic state at a given structure shows against its single point, and is then listed as a doubt."}, "known_errors": ["This sort of step hasn't been checked against measurements. Where 17 saddles from the same search were set against experiments, mostly for small molecules on silicon and metals, r²SCAN+rVV10's energy from the gas was off by 0.38 eV on average (70% of their mean size), and too low in 16.", "In a random 44 steps with a whole barrier, a harder search from another seed moved that by a mean 0.04 eV (3%), and lowered no highest saddle by over 0.05 eV, but in two it found only a barrier 0.3 or 0.5 eV (5 or 48%) higher. Of eight with a partial or stray path, it lowered one by 1.05 eV (75% of those barriers' mean). Of 11 with no barrier, it gave a saddle in one. ", "Energies are electronic ones, extrapolated to no smearing, with no zero-point, thermal or entropy terms and no spin–orbit coupling. They hold for this slab and coverage, and the slab's size wasn't varied for this case.", "A surface that earlier steps prepared may not be in its lowest form. "], "reacting_bonds": {"mechanism_searched": "The reacting Zn atom and its F₂ are drawn away from every atom that holds them. They may rest on others before they desorb.", "site_and_mechanism": "directly", "bonds_to_break": ["Zn49–S43", "Zn49–S56", "F61–Zn51"]}, "outcome": "No saddle was found. The atoms were dragged into the product's bonding, and fell out of it when they were let go. So as far as it was followed, the step needs only the rise to the products apart. The rest of the way to the gas wasn't calculated.", "values": [{"quantity": "rise with no saddle", "definition": "The energy of the products apart less that of the surface before the step. r²SCAN+rVV10 found no saddle on the way. The other methods didn't test for one.", "eV": {"r²SCAN+rVV10": 1.67, "HSE06-D3(BJ)": 1.63, "rev-vdW-DF2": 1.23, "RPBE": 0.48, "ωB97M-V": 1.55}, "agreement": "The slab's 4 methods with dispersion span 0.44 eV, or 26% of r²SCAN+rVV10's value.", "zero_point_term_to_add_eV": {"r²SCAN+rVV10": -0.01}}, {"quantity": "reaction energy", "definition": "The energy of the products apart less that of the surface before the step. It's negative where the step releases energy. The surface after is the lowest of 2 relaxed forms.", "eV": {"r²SCAN+rVV10": 1.67, "HSE06-D3(BJ)": 1.63, "rev-vdW-DF2": 1.23, "RPBE": 0.48, "ωB97M-V": 1.55}, "agreement": "The slab's 4 methods with dispersion agree on the sign, and span 0.44 eV, or 26% of r²SCAN+rVV10's value. RPBE, without dispersion, has the same sign as r²SCAN+rVV10.", "zero_point_term_to_add_eV": {"r²SCAN+rVV10": -0.01}}], "notes": ["A separate search over sites and conformers found no product of this equation alone that lies more than 0.05 eV below this path's."], "states": {"about": "All of these are r²SCAN+rVV10's, unless a key names another method. An atom's number is its place in the cell, and a bonded neighbour is any atom within about 1.3 times the sum of the covalent radii, which at a saddle can be a mere contact. Energies count from the surface before the step, with any arriving gas far away. Stiff vibrations are the harmonic ones above 1300 cm⁻¹, of the atoms around the reacting bonds alone. A slab's gap and edges are those of the whole thin slab at its k-points, surface states and underside included, so they aren't the material's own. Those points omit Γ, so they can overstate even the slab's gap, and serve only to compare states. Where a molecule has no bound empty level, its LUMO is a state of its box. The dipole is the whole cell's, and is positive where its positive end is on top.", "in_order": [{"state": "the surface before the step", "is": "a minimum", "energy_eV": 0.0, "lengths_Å": {"Zn49–S43": 2.43, "Zn49–S56": 2.47, "F61–Zn51": 1.94}, "stiff_vibrations_per_cm": [2669], "bonded_neighbours_Å": {"S43": "Zn38 2.33, Zn28 2.33, Zn40 2.33, Zn49 2.43", "Zn49": "F63 1.78, F61 1.96, S43 2.43, S56 2.47", "Zn51": "F61 1.94, S58 2.26, S45 2.31, S56 2.42", "S56": "H62 1.34, Zn39 2.33, Zn51 2.42, Zn49 2.47", "F61": "Zn51 1.94, Zn49 1.96"}, "bader_charges_e": {"S43": -0.97, "Zn49": 1.28, "Zn51": 1.08, "S56": -0.49, "F61": -0.76}, "gap_eV": {"r²SCAN+rVV10": 3.61, "HSE06-D3(BJ)": 4.32}, "band_edges_from_the_vacuum_eV": {"r²SCAN+rVV10": {"highest_filled": -6.82, "lowest_empty": -3.21}, "HSE06-D3(BJ)": {"highest_filled": -7.29, "lowest_empty": -2.97}}, "dipole_e_Å": -0.21}, {"state": "the path's start", "is": "a minimum", "energy_eV": 0.0, "lengths_Å": {"Zn49–S43": 2.43, "Zn49–S56": 2.47, "F61–Zn51": 1.94}}, {"state": "the path's end", "is": "no minimum, but the point to which the atoms were dragged", "energy_eV": 1.43, "lengths_Å": {"Zn49–S43": 5.75, "Zn49–S56": 4.78, "F61–Zn51": 3.97}}, {"state": "the surface after the step", "is": "a minimum", "stiff_vibrations_per_cm": [2644], "bonded_neighbours_Å": {"S43": "Zn28 2.26, Zn40 2.28, Zn38 2.28", "Zn51": "S58 2.23, S45 2.24, S56 2.28", "S56": "H62 1.35, Zn51 2.28, Zn39 2.36"}, "bader_charges_e": {"S43": -0.93, "Zn51": 0.92, "S56": -0.4}, "gap_eV": {"r²SCAN+rVV10": 3.6, "HSE06-D3(BJ)": 4.3}, "band_edges_from_the_vacuum_eV": {"r²SCAN+rVV10": {"highest_filled": -6.16, "lowest_empty": -2.55}, "HSE06-D3(BJ)": {"highest_filled": -6.59, "lowest_empty": -2.3}}, "dipole_e_Å": 0.24}, {"state": "the leaving gas", "is": "a molecule of ZnF₂", "bonded_neighbours_Å": {"Zn49": "F61 1.71, F63 1.71", "F61": "Zn49 1.71"}, "bader_charges_e": {"Zn49": 1.36, "F61": -0.68}, "homo_lumo_gap_eV": {"r²SCAN+rVV10": 6.45, "HSE06-D3(BJ)": 7.92}}]}, "structures": {"about": "Positions in Å of the reacting groups and the atoms that hold them, with the vacuum along +z. The minima and saddles are r²SCAN+rVV10's. The slab is periodic in its plane, so two bonded atoms may be printed a cell apart.", "the path's start": "Zn28 3.82 0.05 10.02; Zn38 1.97 2.66 12.00; Zn39 5.65 -2.80 11.70; Zn40 5.70 2.74 11.85; S43 3.87 1.31 11.97; S45 7.59 1.37 11.77; Zn49 4.63 0.78 14.22; Zn51 7.59 -0.05 13.58; S56 5.58 -1.41 13.57; S58 9.38 -1.39 13.92; F61 6.50 1.06 14.75; H62 5.85 -2.16 14.64; F63 3.32 1.08 15.38", "the surface after the step": "Zn28 3.80 0.09 10.02; Zn38 2.02 2.62 11.91; Zn39 5.68 -2.66 11.81; Zn40 5.57 2.62 11.91; S43 3.80 1.20 11.99; S45 7.58 1.37 11.81; Zn51 7.67 -0.34 13.26; S56 5.70 -1.35 13.78; S58 9.49 -1.47 13.87; H62 6.30 -2.32 14.50"}, "run_times": ["search for the lowest product with the learned potential PET-MAD and D3(BJ), 3 runs (62 to 64 atoms): 74 to 244 s each on 16 vCPUs (AMD EPYC, Intel Xeon).", "r²SCAN+rVV10 relaxation, with the learned potential PET-MAD choosing the steps, 11 runs (60 to 64 atoms): 49 to 398 s each on 16 vCPUs (AMD EPYC, Intel Xeon).", "r²SCAN+rVV10 single point, with a search for lower electronic states, 14 runs (60 to 64 atoms): 63 to 250 s each on 16 vCPUs (AMD EPYC, Intel Xeon).", "r²SCAN+rVV10 relaxation of a molecule in the DFT code, with the learned potential PET-MAD choosing the steps, 2 runs (2 to 3 atoms): 11 to 27 s each on 8 vCPUs (AMD EPYC, Intel Xeon).", "r²SCAN+rVV10 single point of a molecule in the DFT code, with a search for lower electronic states, 2 runs (2 to 3 atoms): 17 to 30 s each on 8 vCPUs (AMD EPYC, AMD EPYC 9755).", "relaxations with the learned potential PET-MAD and D3(BJ) (64 atoms): 68 s on 8 vCPUs (Intel Xeon).", "search for the step's paths with the learned potential PET-MAD and D3(BJ) (64 atoms): 199 s on 16 vCPUs (AMD EPYC).", "starts for a second search with the learned potential PET-MAD and D3(BJ) (64 atoms): 76 s on 8 vCPUs (Intel Xeon).", "searches for saddles and their ends with a learned potential, and not DFT (64 atoms): 14 s on one shared H100.", "single points on a second search's paths with the learned potential PET-MAD and D3(BJ) (64 atoms): 34 s on 4 vCPUs (Intel Xeon).", "r²SCAN+rVV10 search for saddles and their ends in the DFT code, with the learned potential PET-MAD choosing the steps (64 atoms): 1,136 s on 16 vCPUs (Intel Xeon).", "first guesses at the step's saddles with the learned potential PET-MAD and D3(BJ) (64 atoms): 75 s on 16 vCPUs (AMD EPYC).", "relaxations with a learned potential, and not DFT (61 atoms): 3 s on one shared H100.", "checks of the proposed structures with the learned potential PET-MAD and D3(BJ) (64 atoms): 17 s on 8 vCPUs (Intel Xeon).", "rev-vdW-DF2 single point of a molecule in the DFT code, with a search for lower electronic states (3 atoms): 12 s on 8 vCPUs (AMD EPYC).", "RPBE single point of a molecule in the DFT code, with a search for lower electronic states (3 atoms): 7 s on 8 vCPUs (AMD EPYC).", "HSE06-D3(BJ) single point of a molecule in the DFT code, with a search for lower electronic states (3 atoms): 16 s on 8 vCPUs (AMD EPYC 9755).", "ωB97M-V single point of a molecule in the DFT code, with a search for lower electronic states (3 atoms): 33 s on 8 vCPUs (AMD EPYC).", "rev-vdW-DF2 single point, with a search for lower electronic states, 2 runs (61 to 64 atoms): 59 to 140 s each on 16 vCPUs (AMD EPYC, Intel Xeon).", "RPBE single point, with a search for lower electronic states, 2 runs (61 to 64 atoms): 67 to 69 s each on 16 vCPUs (AMD EPYC).", "HSE06-D3(BJ) single point, with a search for lower electronic states, 2 runs (61 to 64 atoms): 18 to 19 s each on one H100.", "ωB97M-V single point, with a search for lower electronic states, 2 runs (61 to 64 atoms): 45 to 59 s each on one H100.", "r²SCAN+rVV10 force constants by finite differences in the DFT code, 2 runs (61 to 64 atoms): 1,179 to 1,289 s each on 16 vCPUs (AMD EPYC, Intel Xeon).", "r²SCAN+rVV10 force constants by finite differences in the DFT code (3 atoms): 44 s on 8 vCPUs (AMD EPYC)."]}